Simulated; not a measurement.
{"formula": "MgCdTe2", "space_group": "Pmc2_1", "property": "effective masses", "method": {"name": "r²SCAN+rVV10 without spin–orbit coupling or phonons, as the bare bands' conductivity masses, averaged over each edge's carriers at 300 K", "program": "The DFT code and BoltzTraP2 26.3.1", "known_error": "In our tests against HSE06 with spin–orbit coupling, r²SCAN's mean masses were 8% off for the electrons of 12 semiconductors and 13% off for the holes of nine, which were mostly too light."}, "notes": ["A carrier's mass is the harmonic mean over directions.", "The distance to the next band is the least at one k-point, among the states within 0.1 eV of the edge.", "Spin–orbit coupling on its heavy atoms can change the masses markedly.", "The remaining notes are on the crystal's structure and ground state.", "The gap in r²SCAN+rVV10 is typically 20 to 30% too narrow, by our tests.", "With spin–orbit coupling a gap in r²SCAN+rVV10 is usually too narrow, so it needn't be nearer the real one than the gap without."], "values": {"electron_mass_mₑ": 0.17, "electron_masses_by_direction_mₑ": {"along a": 0.16, "along c": 0.16, "along b": 0.19}, "electron_density_of_states_mass_mₑ": 0.16, "effective_density_of_conduction_states_at_300_K_per_cm3": 1.6e+18, "conduction_bottom_at": "Γ", "distance_to_the_next_conduction_band_eV": 0.45, "hole_mass_mₑ": 1.2, "hole_masses_by_direction_mₑ": {"along a": 1.0, "along b": 1.1, "along c": 1.4}, "hole_density_of_states_mass_mₑ": 1.7, "effective_density_of_valence_states_at_300_K_per_cm3": 5.5e+19, "valence_top_at": "Γ", "distance_to_the_next_valence_band_eV": 0.0}, "structure": {"cell": {"a": 4.588, "b": 7.908, "c": 7.498}, "sites": [["Mg", "2a", 0, 0.1665, 0], ["Cd", "2b", 0.5, 0.3332, 0.4986], ["Te", "2a", 0, 0.1639, 0.6283], ["Te", "2b", 0.5, 0.3293, 0.1211]], "relaxed_in": "r²SCAN+rVV10", "starting_structure": "a calculated one from the Alexandria database"}, "ground_state": {"method": "r²SCAN+rVV10", "program": "dft", "energy_above_hull_meV_per_atom": 4, "magnetic_order": "none"}, "run_times": {"this_property": ["r²SCAN+rVV10 single point with band energies (8 atoms, 45 k-points, bands at 48 k-points): 12 s on 4 vCPUs (AMD EPYC).", "r²SCAN+rVV10 single point with band energies, 5 runs (8 atoms, 45 k-points): from 13 s (bands at 103 k-points) to 19 s (bands at 249 k-points) on 16 vCPUs (AMD EPYC), summing to 78 s.", "BoltzTraP2, band interpolation and Boltzmann transport (8 atoms, 5 bands, 546 irreducible k-points): 15 s on 4 vCPUs (AMD EPYC).", "Together these used 23 vCPU-minutes."]}}